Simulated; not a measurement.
{"formula": "Ca2Au4InGe3", "space_group": "P-4m2", "property": "orbital make-up of the electronic states", "method": {"name": "r²SCAN, with Löwdin's projections of the states", "program": "our DFT code", "known_error": "In our tests on 61 crystals, our DFT code and VASP agreed within 0.05 eV on a centre and 1 point on a share nine times in ten, but another choice of orbitals often changes a share by 10 to 60% of itself, and typically moves a centre by 0.1 eV, or by 0.3 for an early metal's d and 0.7 for a metal's p."}, "notes": ["Our DFT code projects the states on free atoms' orbitals, made orthogonal by Löwdin's method, and our own script averages over energy, so counts and shares are approximate.", "A shell's centre is the mean energy of the middle 80% of its filled states, over all its element's atoms, and its marks are the means around their 10% and 90% points. Its count includes its share of the bonds, so a formally empty shell has one too.", "Energies are from the Fermi level, and states are counted down to −12 eV, or −17 for In 5s, In 5p, Ge 4s and Ge 4p. A shell may have gaps between its marks, so its centre is a mean and needn't be a level. Weight in a distant band can pull a mark far out, and the centre too.", "Densities of states are of both spins, and are converged to about 5%, except beside narrow peaks and in dips. Those at the Fermi level are averaged over about 0.1 eV, so beside a steep edge they take in its tail.", "The rest of the states lies in shells that aren't named, such as most elements' outer s, or in no orbital, as between the atoms. Most metals' empty p shells aren't projected on, so their neighbours' counts and shares take in part of that weight.", "The empty d shell of Ca is projected on for the shares, and not for the counts.", "The d shell of Ca is wide enough to take in part of the neighbours' states, so its weight at the Fermi level can be too high.", "These states are calculated without spin–orbit coupling, which would split Au 5d and In 5p."], "structure": {"cell": {"a": 4.354, "c": 11.196}, "sites": [["Ca", "2g", 0, 0.5, 0.2318], ["Au", "1a", 0, 0, 0], ["Au", "1b", 0.5, 0.5, 0], ["Au", "2g", 0, 0.5, 0.6489], ["In", "1c", 0.5, 0.5, 0.5], ["Ge", "1d", 0, 0, 0.5], ["Ge", "2g", 0, 0.5, 0.8698]], "relaxed_in": "r²SCAN", "starting_structure": "a calculated one from the Alexandria database"}, "values": {"filled_shells": {"Au 5d": {"electrons_per_atom": 9.6, "centre_eV": -5.14, "lower_mark_eV": -6.4, "upper_mark_eV": -3.5}, "In 5s": {"electrons_per_atom": 1.3, "centre_eV": -5.74, "lower_mark_eV": -9.4, "upper_mark_eV": -1.4}, "In 5p": {"electrons_per_atom": 2.3, "centre_eV": -3.62, "lower_mark_eV": -9.1, "upper_mark_eV": -0.5}, "Ge 4s": {"electrons_per_atom": 1.6, "centre_eV": -8.68, "lower_mark_eV": -10.7, "upper_mark_eV": -2.4}, "Ge 4p": {"electrons_per_atom": 3.3, "centre_eV": -3.33, "lower_mark_eV": -6.6, "upper_mark_eV": -0.5}}, "states_at_the_fermi_level_per_eV_per_atom": 0.36, "mean_states_per_eV_per_atom_in_ranges_from_the_fermi_level": {"−1.5 to 0 eV": 0.43, "−0.3 to 0 eV": 0.39, "0 to 0.3 eV": 0.37, "0 to 1.5 eV": 0.29}, "shares_at_the_fermi_level_percent": {"Ge 4p": 41, "Ca 3d": 16, "Au 5d": 13, "In 5p": 10, "Ge 4s": 4, "In 5s": 3, "the rest": 12}, "states_at_the_fermi_level_per_eV_per_atom_of_its_element": {"Ca 3d": 0.29, "Au 5d": 0.12, "In 5s": 0.094, "In 5p": 0.36, "Ge 4s": 0.05, "Ge 4p": 0.49}}, "ground_state": {"method": "r²SCAN", "program": "our DFT code", "energy_above_hull_meV_per_atom": 53, "magnetic_order": "none"}, "notes_on_the_results": {"notes": ["Within 1.5 eV of the Fermi level the density of states, per eV and atom and averaged over about 0.1 eV, is highest (0.47) at −0.70 eV. Within 1.5 eV of the Fermi level it is lowest (0.22) at +0.95 eV."]}, "run_times": {"this_property": ["Our DFT code, r²SCAN single point with density of states, 2 runs (10 atoms, 256 k-points, 1,350-point k-mesh for the density of states): 41 to 44 s each on 16 vCPUs.", "Of these, the runs added for the analysis of the shells (methods run: r²SCAN) used 12 vCPU-minutes.", "Of these, the runs added for the analysis of the Fermi level (methods run: r²SCAN) used 11 vCPU-minutes.", "A calculation may also rest on runs that weren't added for it."]}}